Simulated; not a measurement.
{"step": "RuCl2(CO)3* → RuCl2(CO)2* + CO*", "face": "RuAl(100)", "about": "Part of a network of reactions for the thermal atomic layer deposition of RuAl on itself. The slab was cut from the crystal at rev-vdW-DF2's lattice (a = 2.993 Å), and is 8.8 Å thick, with its lowest 57% of atoms held and Al outermost. In rev-vdW-DF2 it had the lowest surface energy of 8 endings of 5 low-index faces that aren't polar, each in its smallest cell, at chemical potentials midway between those of the film's equilibria with its two neighbouring solids. In rev-vdW-DF2's tests of this slab with Cl, CO and an adatom, a finer k-mesh than the energies' moved an energy of adsorption by up to 0.02 eV (0.9%), a wider cell (where the site was the same) by 0.02 eV (0.9%), and more held layers by 0.02 eV (1.2%), where the percentages are of those energies' mean size.", "method": "Plane-wave PAW DFT in our DFT code. rev-vdW-DF2 made the structures and vibrations, from starts that learned potentials proposed, and r²SCAN+rVV10, optB88-vdW and RPBE are single points on those structures. optB88-vdW is close kin to rev-vdW-DF2, so their agreement shows little, and RPBE has no dispersion, so it binds large fragments too weakly. A star marks what is adsorbed. Each fragment is alone in its cell on a clean face, where a film that grows is crowded and rough. Energies are electronic, with no zero-point energy unless they say so. The slab is Al48Ru36, with its lowest 48 atoms held, in a cell of 1.07 nm² by 27.5 Å, with a dipole correction. Its k-mesh is 2×2 shifted for structures and 3×3 for energies, which are extrapolated from a Gaussian smearing of 0.2 eV. Each energy had a search for lower electronic states. rev-vdW-DF2's also tested for a magnet, and the other methods have spin only where it found one. Wavenumbers are with the slab held still, so by the reduced mass the stretch of a bond to one of its atoms is too low, by up to about half where that atom is much the lighter. Reactants and products are each at their lowest found, and apart, from runs that aren't among those timed here. For a metal complex that any cycle doses, a whole silane, H2, O2, O3 and N2O, that is only among the forms in which it lands from the gas. Free molecules and solids were relaxed in rev-vdW-DF2 too, in cells and meshes of their own, and each method has one cutoff for them and the slab. Atoms count as bonded within 1.22 times the sum of their covalent radii plus 0.1 Å, and hollows of different stacking aren't told apart.", "search": "The learned potential PET-MAD began 18 scans and 40 guesses with the bonds half made, and refined the lowest, which it also tried at 24 other places. Another learned potential climbed from 32 copies of the lowest tops. DFT tried 3 of the lowest paths, and a lower one may exist. Moves between sites and conformers are taken to be faster than the step. One calculator jumped between all these structures, which is the likely cause of any warning on its trajectory's energy.", "known_errors": ["Against 15 barriers of small molecules on Ru, Rh, Ir and NiAl, derived from measurements (three are those of functionals that match molecular beams, one of them RPBE), the mean absolute error was 0.41 eV (46% of the mean size) in rev-vdW-DF2, 0.50 (55%) in r²SCAN+rVV10, 0.35 (39%) in optB88-vdW and 0.16 (18%) in RPBE. On average rev-vdW-DF2 put the 7 from the gas 0.56 eV (77%) too low, the 5 splittings on the surface 0.29 eV (31%) too low and the 3 recombinations 0.28 eV (22%) too high. In rev-vdW-DF2, 29 differences between them of over 0.2 eV (0.87 on average) were 58% off, and 86% had the right sign. So rev-vdW-DF2 missed our pass mark (0.2 eV and 25%, with differences under 50% off and 85% right in sign). RPBE met it. Trends between faces are barely tested. No measured case had a halogen, a precursor or a large ligand, or was on Mo or a silicide.", "In all 26 whole reactions that were checked against tabulated enthalpies (of metal halides, carbonyls and RuO₄), all four methods put the way from the gaseous precursor to the film too far uphill, by a mean 1.6 to 1.9 eV a molecule (47% to 57% of the mean size). Their spread doesn't show this error, and how it's shared among the steps is unknown.", "A random 162 steps were searched again on PET-MAD alone, about three times as hard and from another seed. In rev-vdW-DF2 its top was over 0.1 eV lower (about 14% of a typical barrier) in 24, and that much higher in 11. Only 10 of the lower ones were converged saddles that lead to the products, and those were at most 0.5 eV lower.", "As a test of the program alone, VASP made r²SCAN+rVV10 single points on the same structures for 1099 steps of smaller fragments without spin. Its barriers differed from our DFT code's by a mean 0.004 eV (0.6% of their mean size), and by at most 0.03."], "outcome": "The top is a saddle that was converged on DFT's forces, with a negative curvature along its mode. DFT relaxations from its two sides gave the structures before and after it. Those could stop at 0.05 eV/Å, so either may be a shelf and no true minimum.", "top_above_the_reactants_eV": {"rev-vdW-DF2": 0.72, "r²SCAN+rVV10": 0.67, "optB88-vdW": 0.82, "RPBE": 1.06, "range": "0.39 eV, 48% of their mean size (0.15 eV without RPBE)"}, "top_above_the_free_molecule_eV": {"rev-vdW-DF2": -3.74, "r²SCAN+rVV10": -3.91, "optB88-vdW": -3.79, "RPBE": -2.18, "range": "1.73 eV, 51% of their mean size (0.17 eV without RPBE)", "signs": "agree"}, "reaction_energy_eV": {"rev-vdW-DF2": -0.17, "r²SCAN+rVV10": -0.09, "optB88-vdW": -0.11, "RPBE": 0.1, "range": "0.27 eV, 230% of their mean size (0.08 eV without RPBE)", "signs": "differ, but only by RPBE's"}, "rates": {"about": "By transition-state theory, at kT/h over the highest in free energy of the top and the two sides, with no tunnelling, diffusion or count of equivalent paths. Where two fragments meet, a constant is per site, and is to be multiplied by both coverages. The adsorbate's atoms vibrate harmonically on a rigid slab, with imaginary modes and those under 50 cm⁻¹ raised to that, which understates the entropy of what is loosely bound.", "°C": [200, 300, 400], "forward": {"rev-vdW-DF2_zero_point_change_to_the_top_eV": -0.02, "rev-vdW-DF2_prefactor_over_the_top_at_300_°C_per_s": "3.0e+11", "log10_rate_constant_per_s": {"rev-vdW-DF2": [4.1, 5.4, 6.3], "r²SCAN+rVV10": [4.6, 5.8, 6.6], "optB88-vdW": [3.0, 4.5, 5.5], "RPBE": [0.4, 2.4, 3.7], "range": [4.2, 3.4, 2.9], "range_without_RPBE": [1.6, 1.3, 1.1]}}, "backward": {"rev-vdW-DF2_zero_point_change_to_the_top_eV": 0.02, "rev-vdW-DF2_prefactor_over_the_top_at_300_°C_per_s": "1.4e+12", "log10_rate_constant_per_s": {"rev-vdW-DF2": [2.5, 4.2, 5.4], "r²SCAN+rVV10": [3.8, 5.3, 6.3], "optB88-vdW": [2.0, 3.8, 5.0], "RPBE": [1.7, 3.5, 4.8], "range": [2.1, 1.8, 1.5], "range_without_RPBE": [1.8, 1.5, 1.3]}}, "from_the_gas": {"about": "Of an ideal gas that is trapped at every collision, and then either leaves or takes this step, on 15 sites a nm².", "collisions_per_site_and_s_at_10_Pa": [5000.0, 4600.0, 4200.0], "log10_chance_per_collision": {"rev-vdW-DF2": [0.0, 0.0, 0.0], "r²SCAN+rVV10": [0.0, 0.0, 0.0], "optB88-vdW": [0.0, 0.0, 0.0], "RPBE": [0.0, 0.0, 0.0], "range": [0.0, 0.0, 0.0], "range_without_RPBE": [0.0, 0.0, 0.0]}}}, "in_rev-vdW-DF2": {"apart": {"RuCl2(CO)3*": "Ru to 1 Al; O to 1 Al; Cl to 1 Al (×2)", "RuCl2(CO)2*": "Ru to 4 Al and 1 Ru; C to 4 Al and 1 Ru; O to 2 Al; Cl to 1 Al (×2)", "CO*": "C to 1 Al"}, "along_the_path": {"before": {"eV_against_the_top_on_the_structures_mesh": -0.15, "parting_Ru1–C2_Å": 2.11, "bonded": "Ru to 2 Al; C to 2 Al and 1 Ru; O to 1 Al; C to 1 Al; Cl to 1 Al (×2)"}, "top": {"eV_against_the_top_on_the_structures_mesh": 0.0, "parting_Ru1–C2_Å": 2.59, "bonded": "Ru to 3 Al; C to 2 Al and 1 Ru; O to 1 Al; Cl to 1 Al (×2)"}, "after": {"eV_against_the_top_on_the_structures_mesh": -0.53, "parting_Ru1–C2_Å": 3.62, "bonded": "Ru to 3 Al; C to 2 Al and 1 Ru; C to 1 Al; Cl to 1 Al (×2)"}}, "at_the_top": {"bonds_to_the_slab_Å": {"Ru1–Al(s)": [2.52, 2.91, 3.13], "C2–Ru(s)": [1.94], "C2–Al(s)": [2.17, 2.23], "O3–Al(s)": [1.96], "Cl8–Al(s)": [2.27], "Cl9–Al(s)": [2.27]}, "own_bonds_Å": {"C2–O3": 1.27, "Ru1–C4": 1.89, "C4–O5": 1.15, "Ru1–C6": 1.84, "C6–O7": 1.17, "Ru1–Cl8": 2.71, "Ru1–Cl9": 2.58}, "bader_charge_e": -2.93, "bader_charges_e": {"Ru1": 0.27, "C2": 0.1, "O3": -1.26, "C4": 0.98, "O5": -1.09, "C6": 0.73, "O7": -1.14, "Cl8": -0.77, "Cl9": -0.73}, "work_function_eV": {"clean": 3.36, "with_it": 4.62}, "d_band_centre_of_the_bonded_atoms_when_clean_eV": -1.24, "largest_move_of_a_slab_atom_Å": 0.36, "wavenumbers_cm-1": "62i 47 57 70 79 95 111 126 138 139 173 193 240 247 275 384 390 415 417 463 476 504 544 550 1320 1873 2015", "structure_Å": "Ru1 0.00 0.00 2.05; C2 -1.86 1.45 0.98; O3 -2.31 2.32 1.79; C4 -0.50 0.69 3.73; O5 -0.82 1.19 4.72; C6 1.56 0.94 2.34; O7 2.48 1.54 2.74; Cl8 0.91 -2.53 2.45; Cl9 -2.21 -1.29 2.40; Al(s) -1.87 -1.18 0.16; Al(s) 0.13 1.60 0.11; Al(s) 2.34 -0.17 -0.02; Ru(s) -2.16 1.09 -0.90; Al(s) -2.70 3.34 0.17; Al(s) 0.71 -2.67 0.19"}}, "doubts": ["Some of these results are doubtful; see the notes after them."], "notes_on_the_results": {"doubts": ["On PET-MAD the molecule broke as it landed in 28 of 112 tries, so it probably also has a faster way to split than this one."]}, "run_times": ["a search for a fragment's poses with the learned potential PET-MAD (93 atoms): 1,838 s on 16 vCPUs (Intel Xeon).", "a search for a step's saddles with the learned potential PET-MAD (93 atoms): 840 s on 16 vCPUs (AMD EPYC).", "rev-vdW-DF2 search for a saddle and its ends in our DFT code, with the learned potential PET-MAD choosing the steps (93 atoms): 533 s on 16 vCPUs (AMD EPYC).", "rev-vdW-DF2 relaxation of a slab in our DFT code (84 atoms): 28 s on 16 vCPUs (AMD EPYC).", "rev-vdW-DF2 single point on a slab in our DFT code, with a search for lower electronic states, 3 runs (84 to 93 atoms): 16 to 1,476 s each on 16 vCPUs (AMD EPYC, Intel Xeon).", "r²SCAN+rVV10 single point on a slab in our DFT code, with a search for lower electronic states, 2 runs (84 to 93 atoms): 105 to 471 s each on 16 vCPUs (AMD EPYC, Intel Xeon).", "optB88-vdW single point on a slab in our DFT code, with a search for lower electronic states, 2 runs (84 to 93 atoms): 30 to 109 s each on 16 vCPUs (AMD EPYC, Intel Xeon).", "RPBE single point on a slab in our DFT code, with a search for lower electronic states, 2 runs (84 to 93 atoms): 25 to 32 s each on 16 vCPUs (AMD EPYC).", "searches for saddles and their ends with a learned potential, and not DFT (93 atoms): 14 s on one shared H100.", "rev-vdW-DF2 force constants of an adsorbate by finite differences in our DFT code, 2 runs (93 atoms): 997 to 1,317 s each on 16 vCPUs (Intel Xeon)."]}